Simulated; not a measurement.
{"formula": "AgPt2Se3", "space_group": "P-3m1", "property": "effective masses", "method": {"name": "r²SCAN without spin–orbit coupling or phonons, as the bare bands' conductivity masses, averaged over each edge's carriers at 300 K", "program": "The DFT code and BoltzTraP2 26.3.1"}, "notes": ["A carrier's mass is the harmonic mean over directions.", "The distance to the next band is the least at one k-point, among the states within 0.1 eV of the edge.", "Spin–orbit coupling on its heavy atoms can change the masses markedly.", "Coordinates of k are in the reciprocal axes of the conventional cell.", "The remaining notes are on the crystal's structure and ground state.", "r²SCAN puts Cu's and Ag's filled d levels too high, so such a compound's gap is typically 0.6 to 1.1 eV too narrow, and can close."], "caution": "Some of these results are doubtful; see the notes after them.", "values": {"electron_mass_mₑ": 0.2, "electron_masses_by_direction_mₑ": {"in the ab plane": 0.16, "along c": 0.45}, "electron_density_of_states_mass_mₑ": 0.73, "effective_density_of_conduction_states_at_300_K_per_cm3": 1.6e+19, "conduction_bottom_at": "M", "distance_to_the_next_conduction_band_eV": 1.19, "hole_mass_mₑ": 1.0, "hole_masses_by_direction_mₑ": {"in the ab plane": 0.95, "along c": 1.1}, "hole_density_of_states_mass_mₑ": 3.7, "effective_density_of_valence_states_at_300_K_per_cm3": 1.8e+20, "valence_top_at": "near k = (0.33, 0.33, 0.27)", "distance_to_the_next_valence_band_eV": 0.16}, "structure": {"cell": {"a": 7.42, "c": 5.248}, "sites": [["Ag", "2d", "1/3", "2/3", 0.3497], ["Pt", "1a", 0, 0, 0], ["Pt", "3e", 0.5, 0, 0], ["Se", "6i", 0.1729, 0.8271, 0.7605]], "relaxed_in": "r²SCAN", "starting_structure": "a calculated one, made by putting other elements into a structure from the Materials Project or the Crystallography Open Database and relaxing it with the learned potential PET-OMat"}, "ground_state": {"method": "r²SCAN", "program": "dft", "energy_above_hull_meV_per_atom": 0, "magnetic_order": "none"}, "notes_on_the_results": {"notes": ["The gap of these bands, 0.29 eV, is well under HSE06's with spin–orbit coupling, 0.56, so a light band's mass is probably too light."], "on_the_method": {"known_error": "These bands' gap is far from HSE06's, which our tests don't cover, and a light band's mass can then be off by a factor of two or more."}}, "run_times": {"this_property": ["r²SCAN single point with band energies, 2 runs (12 atoms, 150 k-points): 12 s (bands at 1 k-point) and 18 s (bands at 31 k-points) on 4 vCPUs (AMD EPYC).", "r²SCAN single point with band energies, 5 runs (12 atoms, 150 k-points): from 14 s to 22 s (both of those: bands at 320 k-points) on 16 vCPUs (AMD EPYC), summing to 86 s.", "BoltzTraP2, band interpolation and Boltzmann transport (12 atoms, 5 bands, 718 irreducible k-points): 19 s on 4 vCPUs (AMD EPYC).", "Together these used 26 vCPU-minutes."]}}